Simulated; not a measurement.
{"step": "CH2CH* + O* → C2H2* + OH*", "face": "Ru(10-11)", "about": "Part of a network of reactions for the thermal atomic layer deposition of Ru on itself. The slab was cut from the crystal at rev-vdW-DF2's lattice (a = 2.711, c = 4.276 Å), and is 6.5 Å thick, with its lowest 50% of atoms held. In rev-vdW-DF2 its surface energy is 10% above that of the lowest face that was tried, (0001). In rev-vdW-DF2's tests of this slab with Cl, CO and an adatom, a finer k-mesh than the energies' moved an energy of adsorption by up to 0.02 eV (1.0%), a wider cell (where the site was the same) by 0.008 eV (0.4%), and more held layers by 0.09 eV (4.8%), where the percentages are of those energies' mean size.", "method": "Plane-wave PAW DFT in our DFT code. rev-vdW-DF2 made the structures and vibrations, from starts that learned potentials proposed, and r²SCAN+rVV10, optB88-vdW and RPBE are single points on those structures. optB88-vdW is close kin to rev-vdW-DF2, so their agreement shows little, and RPBE has no dispersion, so it binds large fragments too weakly. A star marks what is adsorbed. Each fragment is alone in its cell on a clean face, where a film that grows is crowded and rough. Energies are electronic, with no zero-point energy unless they say so. The slab is Ru56, with its lowest 28 atoms held, in a cell of 0.93 nm² by 22.5 Å, with a dipole correction. Its k-mesh is 2×2 shifted for structures and 3×3 for energies, which are extrapolated from a Gaussian smearing of 0.2 eV. Each energy had a search for lower electronic states. rev-vdW-DF2's also tested for a magnet, and the other methods have spin only where it found one. Wavenumbers are with the slab held still, so by the reduced mass the stretch of a bond to one of its atoms is too low, by up to about half where that atom is much the lighter. Reactants and products are each at their lowest found, and apart, from runs that aren't among those timed here. Atoms count as bonded within 1.22 times the sum of their covalent radii plus 0.1 Å, and hollows of different stacking aren't told apart.", "search": "The learned potential PET-MAD began 18 scans and 40 guesses with the bonds half made, and refined the lowest, which it also tried at 24 other places. Another learned potential climbed from 32 copies of the lowest tops. DFT tried 3 of the lowest paths, and a lower one may exist. Moves between sites and conformers are taken to be faster than the step. One calculator jumped between all these structures, which is the likely cause of any warning on its trajectory's energy.", "known_errors": ["Against 15 barriers of small molecules on Ru, Rh, Ir and NiAl, derived from measurements (three are those of functionals that match molecular beams, one of them RPBE), the mean absolute error was 0.41 eV (46% of the mean size) in rev-vdW-DF2, 0.50 (55%) in r²SCAN+rVV10, 0.35 (39%) in optB88-vdW and 0.16 (18%) in RPBE. On average rev-vdW-DF2 put the 7 from the gas 0.56 eV (77%) too low, the 5 splittings on the surface 0.29 eV (31%) too low and the 3 recombinations 0.28 eV (22%) too high. In rev-vdW-DF2, 29 differences between them of over 0.2 eV (0.87 on average) were 58% off, and 86% had the right sign. So rev-vdW-DF2 missed our pass mark (0.2 eV and 25%, with differences under 50% off and 85% right in sign). RPBE met it. Trends between faces are barely tested. No measured case had a halogen, a precursor or a large ligand, or was on Mo or a silicide.", "A random 162 steps were searched again on PET-MAD alone, about three times as hard and from another seed. In rev-vdW-DF2 its top was over 0.1 eV lower (about 14% of a typical barrier) in 24, and that much higher in 11. Only 10 of the lower ones were converged saddles that lead to the products, and those were at most 0.5 eV lower.", "As a test of the program alone, VASP made r²SCAN+rVV10 single points on the same structures for 1099 steps of smaller fragments without spin. Its barriers differed from our DFT code's by a mean 0.004 eV (0.6% of their mean size), and by at most 0.03."], "outcome": "The top is a saddle that was converged on DFT's forces, with a negative curvature along its mode. DFT relaxations from its two sides gave the structures before and after it. Those could stop at 0.05 eV/Å, so either may be a shelf and no true minimum.", "top_above_the_reactants_eV": {"rev-vdW-DF2": 0.91, "r²SCAN+rVV10": 0.95, "optB88-vdW": 0.97, "RPBE": 1.04, "range": "0.13 eV, 13% of their mean size (0.06 eV without RPBE)"}, "reaction_energy_eV": {"rev-vdW-DF2": -0.09, "r²SCAN+rVV10": -0.17, "optB88-vdW": -0.01, "RPBE": 0.06, "range": "0.23 eV, of values near zero (0.16 eV without RPBE)", "signs": "differ, but only by RPBE's"}, "rates": {"about": "By transition-state theory, at kT/h over the highest in free energy of the top and the two sides, with no tunnelling, diffusion or count of equivalent paths. Where two fragments meet, a constant is per site, and is to be multiplied by both coverages. The adsorbate's atoms vibrate harmonically on a rigid slab, with imaginary modes and those under 50 cm⁻¹ raised to that, which understates the entropy of what is loosely bound.", "°C": [200, 300, 400], "forward": {"rev-vdW-DF2_zero_point_change_to_the_top_eV": -0.15, "rev-vdW-DF2_prefactor_over_the_top_at_300_°C_per_s": "6.4e+12", "log10_rate_constant_per_s": {"rev-vdW-DF2": [4.6, 6.1, 7.2], "r²SCAN+rVV10": [4.2, 5.8, 6.9], "optB88-vdW": [4.0, 5.6, 6.7], "RPBE": [3.3, 5.0, 6.2], "range": [1.3, 1.1, 1.0], "range_without_RPBE": [0.6, 0.5, 0.5]}}, "backward": {"rev-vdW-DF2_zero_point_change_to_the_top_eV": -0.13, "rev-vdW-DF2_prefactor_over_the_top_at_300_°C_per_s": "4.4e+12", "log10_rate_constant_per_s": {"rev-vdW-DF2": [3.5, 5.1, 6.2], "r²SCAN+rVV10": [2.2, 4.0, 5.3], "optB88-vdW": [3.7, 5.2, 6.3], "RPBE": [3.6, 5.2, 6.3], "range": [1.5, 1.2, 1.0], "range_without_RPBE": [1.5, 1.2, 1.0]}}}, "in_rev-vdW-DF2": {"apart": {"CH2CH*": "C to 3 Ru; H to 1 Ru; C to 1 Ru", "O*": "O to 3 Ru", "C2H2*": "C to 3 Ru (×2)", "OH*": "O to 3 Ru"}, "along_the_path": {"before": {"eV_against_the_top_on_the_structures_mesh": -0.65, "parting_C3–H5_Å": 1.16, "forming_H5–O6_Å": 2.6, "bonded": "C to 3 Ru; C to 2 Ru; H to 1 Ru; O to 2 Ru"}, "top": {"eV_against_the_top_on_the_structures_mesh": 0.0, "parting_C3–H5_Å": 1.4, "forming_H5–O6_Å": 1.37, "bonded": "C to 2 Ru (×2); O to 2 Ru"}, "after": {"eV_against_the_top_on_the_structures_mesh": -0.86, "parting_C3–H5_Å": 2.31, "forming_H5–O6_Å": 0.98, "bonded": "C to 3 Ru (×2); O to 2 Ru"}}, "at_the_top": {"bonds_to_the_slab_Å": {"C1–Ru(s)": [2.05, 2.12], "C3–Ru(s)": [2.17, 2.23], "O6–Ru(s)": [1.98, 1.98]}, "own_bonds_Å": {"C1–H2": 1.1, "C1–C3": 1.45, "C3–H4": 1.1, "C3–H5": 1.4}, "bader_charge_e": -1.2, "bader_charges_e": {"C1": -0.38, "H2": 0.07, "C3": -0.4, "H4": 0.06, "H5": 0.34, "O6": -0.89}, "work_function_eV": {"clean": 5.2, "with_it": 4.93}, "d_band_centre_of_the_bonded_atoms_when_clean_eV": -1.38, "largest_move_of_a_slab_atom_Å": 0.1, "wavenumbers_cm-1": "1489i 169 218 327 354 395 448 517 569 664 703 912 975 1079 1093 1208 2964 2988", "structure_Å": "C1 0.00 0.00 1.44; H2 0.27 -0.62 2.31; C3 -0.36 1.39 1.57; H4 -0.14 1.94 2.50; H5 -1.75 1.38 1.43; O6 -3.08 1.06 1.37; Ru(s) -0.93 -0.36 -0.34; Ru(s) 1.27 1.05 0.09; Ru(s) -0.94 2.39 -0.27; Ru(s) -3.60 -0.36 0.09; Ru(s) -3.61 2.46 0.07"}}, "run_times": ["a search for a fragment's poses with the learned potential PET-MAD (61 atoms): 142 s on 16 vCPUs (Intel Xeon).", "a search for a step's saddles with the learned potential PET-MAD (62 atoms): 1,299 s on 16 vCPUs (Intel Xeon).", "rev-vdW-DF2 search for a saddle and its ends in our DFT code, with the learned potential PET-MAD choosing the steps, 2 runs (62 atoms): 402 to 426 s each on 16 vCPUs (AMD EPYC, Intel Xeon).", "rev-vdW-DF2 relaxation of a slab in our DFT code (56 atoms): 27 s on 16 vCPUs (AMD EPYC).", "rev-vdW-DF2 single point on a slab in our DFT code, with a search for lower electronic states, 3 runs (56 to 62 atoms): 19 to 297 s each on 16 vCPUs (AMD EPYC, Intel Xeon).", "r²SCAN+rVV10 single point on a slab in our DFT code, with a search for lower electronic states, 2 runs (56 to 62 atoms): 134 to 684 s each on 16 vCPUs (AMD EPYC, Intel Xeon).", "optB88-vdW single point on a slab in our DFT code, with a search for lower electronic states, 2 runs (56 to 62 atoms): 45 to 115 s each on 16 vCPUs (AMD EPYC, Intel Xeon).", "RPBE single point on a slab in our DFT code, with a search for lower electronic states, 2 runs (56 to 62 atoms): 31 to 65 s each on 16 vCPUs (AMD EPYC, Intel Xeon).", "searches for saddles and their ends with a learned potential, and not DFT (62 atoms): 11 s on one shared H100.", "rev-vdW-DF2 force constants of an adsorbate by finite differences in our DFT code (62 atoms): 927 s on 16 vCPUs (Intel Xeon)."]}